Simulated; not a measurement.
{"formula": "Mg2In2S5", "space_group": "P-3m1", "property": "band gap", "method": {"name": "HSE06, without phonons or spin–orbit coupling, but for the values that name the coupling", "program": "dft", "known_error": "In our tests on 150 semiconductors to which it gave 1 to 4 eV, HSE06 missed the measured gap by 0.3 eV on average, and was up to about 1 eV too narrow in ionic ones."}, "values": {"band_gap_eV": 2.16, "gap_type": "direct", "valence_top_at": "Γ", "conduction_bottom_at": "Γ", "least_direct_gap_eV": 2.16, "band_gap_with_spin_orbit_eV": 2.14}, "structure": {"cell": {"a": 3.844, "c": 15.646}, "sites": [["Mg", "2d", "1/3", "2/3", 0.0952], ["In", "2d", "1/3", "2/3", 0.6711], ["S", "1a", 0, 0, 0], ["S", "2d", "1/3", "2/3", 0.4025], ["S", "2d", "1/3", "2/3", 0.8229]], "relaxed_in": "r²SCAN+rVV10", "starting_structure": "a calculated one, made by putting other elements into a structure from the Materials Project or the Crystallography Open Database and relaxing it with the learned potential PET-OMat"}, "ground_state": {"method": "r²SCAN+rVV10", "program": "dft", "energy_above_hull_meV_per_atom": 41, "band_gap_eV": 1.64, "magnetic_order": "none"}, "notes_on_the_results": {"notes": ["The gap with spin–orbit coupling is HSE06's, less the 0.02 eV that the coupling takes from the gap in r²SCAN on this structure."]}, "run_times": {"this_property": ["HSE06 single point (9 atoms, 72 k-points): 18 s on 16 vCPUs (AMD EPYC).", "r²SCAN single point, 2 runs (9 atoms): 7 s (72 k-points) and 9 s (225 k-points) on 4 vCPUs (AMD EPYC).", "r²SCAN single point with band energies, 2 runs (9 atoms, 72 k-points): 8 s (bands at 38 k-points) and 8 s (bands at 3 k-points) on 4 vCPUs (AMD EPYC).", "r²SCAN+SOC single point with band energies (9 atoms, 72 k-points, with a search for the band edges over many further k-points): 6 s on 16 vCPUs (AMD EPYC).", "Together these used 8.5 vCPU-minutes.", "Of these, the runs added for a study of the band edges with spin–orbit coupling (methods run: r²SCAN, r²SCAN+SOC) used 3.7 vCPU-minutes.", "A calculation may also rest on runs that weren't added for it."]}}